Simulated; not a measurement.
{"formula": "CuNbO3", "space_group": "C2/m", "property": "band gap under pressure", "method": {"name": "r²SCAN, from cells of slightly less and more volume with the shape and atoms relaxed, at 0 K", "program": "dft", "known_error": "In our tests of r²SCAN on nine mostly stiff crystals without moments, the gap's dE/d ln V was on average 1.0 eV from the measured one and its dE/dP 7 meV per GPa, though a soft crystal's error per GPa can be many times that."}, "notes": ["The remaining notes are on the crystal's structure and ground state.", "r²SCAN binds monovalent Cu in oxides too weakly against divalent Cu and the metal, by about 0.1 eV for each Cu atom in our test against measurement. So it makes Cu₂O unstable against CuO and Cu, though the real one is stable.", "r²SCAN puts Cu's and Ag's filled d levels too high, so such a compound's gap is typically 0.8 to 1.5 eV too narrow, and can close."], "caution": "Some of these results are doubtful; see the notes after them.", "structure": {"cell": {"a": 9.544, "b": 8.55, "c": 6.745, "beta": 90.47}, "sites": [["Cu", "4g", 0, 0.1536, 0], ["Cu", "4i", 0.2185, 0, 0.2057], ["Nb", "4h", 0, 0.2014, 0.5], ["Nb", "4i", 0.252, 0, 0.7297], ["O", "4i", 0.1287, 0, 0.4435], ["O", "4i", 0.3161, 0, 0.9803], ["O", "8j", 0.0956, 0.1635, 0.761], ["O", "8j", 0.131, 0.3381, 0.3913]], "relaxed_in": "r²SCAN", "starting_structure": "a measured one from the Crystallography Open Database"}, "values": {"gap_slope_with_pressure_meV_per_GPa": 20.9, "gap_slope_with_log_volume_eV": -0.8, "least_direct_gap_slope_with_log_volume_eV": -0.74, "hydrostatic_bulk_modulus_GPa": 38.4}, "ground_state": {"method": "r²SCAN", "program": "dft", "energy_above_hull_meV_per_atom": 32, "band_gap_eV": 1.23, "magnetic_order": "none"}, "notes_on_the_results": {"notes": ["With 2% less and more volume (steps of 0.02 in ln V), and the shape and atoms relaxed, the pressure changes by +0.76 and −0.77 GPa, which is a bulk modulus of 38.4 GPa. Each 1% of volume changes a by 0.32%, b by 0.31% and c by 0.36%, and the angles too.", "The r²SCAN gap changes by +19 meV when squeezed and by −13 meV when stretched, so dE/d ln V is −0.80 eV and dE/dP is 20.9 meV per GPa.", "The least direct gap changes by +17 meV when squeezed and by −13 meV when stretched, so its dE/d ln V is −0.74 eV and its dE/dP is 19.4 meV per GPa.", "A slope of under 1 eV in the volume is within the method's error, so even its sign is unsure."]}, "run_times": {"this_property": ["r²SCAN relaxation in a fixed cell, 9 runs (20 atoms, 144 k-points): from 21 s (3 steps) to 2.0 min (7 steps) on 16 vCPUs, summing to 8.0 min.", "r²SCAN single point with band energies, 3 runs (20 atoms, 36 k-points): from 6 s (bands at 44 k-points) to 12 s (bands at 61 k-points) on 16 vCPUs, summing to 24 s.", "Together these used 2.2 vCPU-hours."]}}